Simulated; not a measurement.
{"formula": "AgMgVO4", "space_group": "Pnma", "property": "point defect", "of": {"defect": "Ni on Mg's site"}, "method": {"name": "HSE06 supercell at one k-point, with the atoms held where r²SCAN left them after a search in PBEsol, and corrected for its size", "program": "VASP 6.6.1, with our DFT code for the band gap and the permittivities, and pydefect 0.10.1 for the correction", "known_error": "Twelve levels of V to Ni in five semiconductors, none an oxide or halide, lay 0.2 eV too near the valence band on average and up to 0.75."}, "notes": ["Charges from +2 to −2 were calculated, in a supercell of 112 atoms whose images lie 11.6 Å apart. There, at one mean-value k-point, away from Γ, VASP relaxed 28 defect structures with PBEsol, and then, with r²SCAN, the best at each charge that the defect held. A relaxation stops, often at its first step in the second functional, once it is predicted to gain under 4 meV more in the first or 8 meV in the second, and that gain is counted. One that runs out of steps may have up to 50 meV left. The size correction (after Kumagai and Oba) uses a static permittivity of 13 to 30 by axis.", "Where Ni has a partly filled d or f shell, its levels are less sure, since its structures and spins come from semilocal functionals, and a hybrid too can misplace such a shell.", "An electron that might trap itself beside it wasn't sought. Only the nearest neighbours are listed, so longer bonds may be left out.", "The remaining notes are on the crystal's structure and ground state.", "r²SCAN puts Cu's and Ag's filled d levels too high, so such a compound's gap is typically 0.8 to 1.5 eV too narrow, and can close."], "caution": "Some of these results are doubtful; see the notes after them.", "structure": {"cell": {"a": 9.408, "b": 6.705, "c": 5.315}, "sites": [["Ag", "4c", 0.1507, 0.25, 0.4973], ["Mg", "4a", 0, 0, 0], ["V", "4c", 0.3218, 0.25, 0.023], ["O", "4c", 0.1348, 0.25, 0.0584], ["O", "4c", 0.3841, 0.25, 0.7141], ["O", "8d", 0.1144, 0.5516, 0.6833]], "relaxed_in": "r²SCAN", "starting_structure": "a calculated one from the Materials Project"}, "values": {"host_band_gap_eV": 3.82, "transition_levels": [{"charges": "0/-1", "above_valence_band_eV": 3.55, "below_conduction_band_eV": 0.27}]}, "ground_state": {"method": "r²SCAN", "program": "our DFT code", "energy_above_hull_meV_per_atom": 11, "magnetic_order": "none"}, "notes_on_the_results": {"notes": ["VASP then ran HSE06 on six of the defect's structures and on the perfect cell, with the atoms held. Those are the states that were stable in r²SCAN or might become so, with any other spin that lay lowest in PBEsol but that neither of the two could hold, and the hybrid hasn't tested any other charge. The valence-band top is the perfect cell's highest level, moved by r²SCAN's step from its k-point to the true top, and the gap of 3.8 eV is HSE06's by our DFT code.", "As the Fermi level rises through the gap, the defect's charge goes from 0 to −1. (0/−1) lies 3.55 eV above the valence-band top and 0.27 eV below the conduction-band bottom. No positive state was found to be stable in the gap (though the crossing (+1/0) lies only 0.07 eV inside the valence band).", "Counting from the valence-band top, the study from r²SCAN's energies, in the same gap, has (+1/0) at 0.65 eV; (0/−1) at 3.09 eV.", "At a charge of 0, with two unpaired electrons and 88% of the atoms' spin on one Ni, it has 6 O at 1.97 to 2.27 Å, where Mg had 6 O at 2.03 to 2.30 Å. At a charge of −1, with one unpaired electron and 84% of the atoms' spin on one Ni, it has 4 O at 1.92 to 2.08 Å, where Mg had 6 O at 2.03 to 2.30 Å (of which 2 O are now 2.58 Å away).", "At a charge of −1, HSE06 leaves a force of 0.8 eV/Å, net of any in the perfect cell, on an atom, so that state might gain up to some tenths of an eV by relaxing.", "In the study in r²SCAN, the last electron at a charge of −1 is bound hardly more deeply, if at all, than one that traps itself in the perfect crystal, which gains 0.63 eV with its self-interaction avoided. So it may belong or pass to the host, and that charge may not be stable. In such a compound of V, HSE06's gap may be too wide as well as too narrow, and the levels' depths err with it."]}, "run_times": {"this_property": ["Our DFT code, r²SCAN single point (28 atoms, 36 k-points): 16 s on 4 vCPUs (AMD EPYC).", "Our DFT code, HSE06 single point with band energies (28 atoms, 32 k-points, bands at 3 k-points): 2.3 min on 16 vCPUs (AMD EPYC).", "Our DFT code, r²SCAN single point with band energies (28 atoms, 64 k-points, bands at 4 k-points): 22 s on 4 vCPUs (AMD EPYC).", "Our DFT code, r²SCAN DFPT Γ-point phonons, permittivity and Born charges with their ground state (28 atoms, 48 k-points, further k-points of its own for the field's response): 2.2 min on 16 vCPUs (AMD EPYC).", "pydefect, finite-size charge corrections, 33 runs: 2 to 4 s each on 4 vCPUs, summing to 95 s.", "Its runs, timed or not, include those on the perfect crystal, and the semilocal search for the defect's structures."]}}